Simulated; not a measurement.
{"formula": "Bi2TeSe2", "space_group": "R-3m", "property": "point defect", "of": {"defect": "Pb on Bi's site"}, "method": {"name": "r²SCAN+rVV10 supercell at one k-point, searched from several starting structures in PBEsol, corrected for its size, and set against HSE06's band edges", "program": "VASP 6.6.1, with our DFT code for the band edges and the permittivity, and pydefect 0.10.1 for the correction", "known_error": "Twenty-four acceptors' levels were 0.26 eV from measured ones on average, and mostly too deep; formation energies were 0.5 eV off for Schottky and Frenkel pairs, nearly all in halides, and a like calculation of neutral oxygen vacancies was 0.8 eV off."}, "notes": ["Charges from +1 to −1 were calculated, in a supercell of 50 atoms whose images lie 11.2 Å apart. There, at one mean-value k-point, away from Γ, VASP relaxed six defect structures with PBEsol, and then, with r²SCAN+rVV10, the best at each charge that the defect held. A relaxation stops, often at its first step in the second functional, once it is predicted to gain under 4 meV more in the first or 8 meV in the second, and that gain is counted. One that runs out of steps may have up to 50 meV left. The size correction (after Kumagai and Oba) uses a static permittivity of 16 to 104 by axis.", "Spin–orbit coupling is left out, and could move a level in the 6p shell of Pb by half an eV or more, though hardly one in its 6s shell.", "Only the nearest neighbours are listed, so longer bonds may be left out.", "The remaining notes are on the crystal's structure and ground state.", "The ground state's two gaps alone don't show whether spin–orbit coupling has inverted the bands.", "Without spin–orbit coupling, the gap in r²SCAN+rVV10 of a compound of Pb, Bi or Po can be far wider than the real one, as it is in PbTe and Bi₂Te₃.", "With spin–orbit coupling a gap in r²SCAN+rVV10 is usually too narrow, unless the bands are inverted, so it needn't be nearer the real one than the gap without."], "caution": "Some of these results are doubtful; see the notes after them.", "values": {"host_band_gap_eV": 1.19, "stable_charges": [0, -1], "transition_levels": [{"charges": "0/-1", "above_valence_band_eV": 0.0, "below_conduction_band_eV": 1.19, "kind": "shallow acceptor"}], "formation_energy_with_fermi_level_at_valence_band_top_eV": {"0": 0.72, "-1": 0.72}, "formation_energy_with_fermi_level_in_mid_gap_eV": 0.13, "growth_for_these_energies": {"favours_the_defect": "most", "chemical_potentials_from_elements_at_0_K_eV": {"Pb": -1.11, "Bi": -0.74}, "in_equilibrium_with": ["the phases into which the crystal would decompose, in its place", "elemental Te", "solid Bi₂Se₃ from the Materials Project", "solid PbBi₂Te₂Se₂ (structure by analogy)"]}}, "structure": {"cell": {"a": 4.236, "c": 29.873}, "sites": [["Bi", "6c", 0, 0, 0.4043], ["Te", "3a", 0, 0, 0], ["Se", "6c", 0, 0, 0.2122]], "relaxed_in": "r²SCAN+rVV10", "starting_structure": "a calculated one from the Materials Project"}, "ground_state": {"method": "r²SCAN+rVV10", "program": "our DFT code", "energy_above_hull_meV_per_atom": 41, "magnetic_order": "none"}, "notes_on_the_results": {"notes": ["Aligned by the mean electrostatic potential, HSE06's valence-band top lies 0.18 eV below r²SCAN+rVV10's, and its conduction-band bottom 0.03 eV above r²SCAN+rVV10's, whose gap is 0.98 eV with the supercell's settings. These values leave out spin–orbit coupling, which narrows the ground state's gap by 0.92 eV. Unless it is said below, a deep level stays put while those edges move, so its depth changes by that edge's shift.", "The level (0/−1) is shallow: no deeper state of its hole was found by a search that began in PBEsol, and a hydrogen-like model with a calculated band mass of 0.39 free-electron masses binds it by under 0.01 eV.", "At a charge of −1, it has 3 Se at 2.96 Å and 3 Te at 3.32 Å, where Bi had 3 Se at 2.87 Å and 3 Te at 3.24 Å.", "These energies put the crystal 41 meV per atom above its competing phases of other formulas, so it is taken as level with them, which narrows the chemical potentials' range or fixes them.", "With the Fermi level at the valence-band top, the formation energy is 0.97 eV at a charge of +1. By these runs that charge is never stable, and in a larger cell the defect may not keep it.", "With the Fermi level less than 0.47 eV below the conduction-band bottom its energy is below zero, so it would form until it had pushed the Fermi level back.", "The remaining notes are on the crystal's structure and ground state.", "Another structure of this formula, one from the Materials Project in space group R3m, lies 40 meV per atom below the crystal."]}, "run_times": {"this_property": ["Our DFT code, r²SCAN single point, 2 runs (5 atoms): 6 s (81 k-points) and 6 s (338 k-points) on 4 vCPUs (Intel Xeon).", "Our DFT code, r²SCAN single point with band energies, 4 runs (5 atoms): from 5 s (121 k-points, bands at 4 k-points) to 8 s (81 k-points, bands at 59 k-points) on 4 vCPUs, summing to 26 s.", "Our DFT code, HSE06 single point with band energies (5 atoms, 100 k-points, bands at 7 k-points): 65 s on 16 vCPUs (AMD EPYC).", "Our DFT code, r²SCAN DFPT Γ-point phonons, permittivity and Born charges with their ground state (5 atoms, 200 k-points, 1,350-point k-mesh for the density and further k-points of its own for the field's response): 44 s on 16 vCPUs (AMD EPYC).", "pydefect, finite-size charge corrections, 6 runs: 2 to 3 s each on 4 vCPUs (AMD EPYC), summing to 16 s.", "Its runs, timed or not, include those on the perfect crystal, and any on an element, but not those behind its hull of competing phases."]}}